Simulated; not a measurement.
{"formula": "TaPtGa", "space_group": "F-43m", "property": "refractive index and optical absorption", "method": {"name": "r²SCAN by independent particles, moved to HSE06's gap, without excitons, local fields, phonons or spin–orbit coupling", "program": "dft", "known_error": "In our tests on 54 crystals with direct gaps over 1.2 eV, it missed the refractive index measured below the gap by 3% on average, while Abbe numbers were about a quarter too high, and absorption near the edge was often only half the measured."}, "notes": ["The onsets share the error of HSE06's gap. In our tests on nine compounds of Pd, Pt or Ir without moments, none an oxide, fluoride or chloride, HSE06 missed the measured gap by 0.3 eV on average, either way.", "The remaining notes are on the crystal's structure and ground state.", "In an intermetallic compound, boride, carbide or silicide of a transition metal, the gap in r²SCAN can be too wide as well as too narrow.", "With spin–orbit coupling a gap in r²SCAN is usually too narrow, so it needn't be nearer the real one than the gap without."], "caution": "Some of these results are doubtful; see the notes after them.", "values": {"refractive_index_at_long_wavelengths": 4.12, "electronic_permittivity": 17.0, "refractive_index_at_589_nm": 5.29, "abbe_number": null, "onset_of_direct_absorption_at_1_per_μm_eV": 1.66, "onset_above_band_gap_eV": 0.01, "onset_of_direct_absorption_at_10_per_μm_eV": 1.99, "direct_absorption_at_589_nm_per_μm": 14, "efficiency_of_an_ideal_solar_cell_0.5_μm_thick_by_direct_absorption_percent": 29.5}, "structure": {"cell": {"a": 6.018}, "sites": [["Ta", "4a", 0, 0, 0], ["Pt", "4c", 0.25, 0.25, 0.25], ["Ga", "4b", 0.5, 0.5, 0.5]], "relaxed_in": "r²SCAN", "starting_structure": "a calculated one from the Open Quantum Materials Database"}, "ground_state": {"method": "r²SCAN", "program": "dft", "energy_above_hull_meV_per_atom": 0, "magnetic_order": "none"}, "notes_on_the_results": {"notes": ["Every transition is moved up by 0.38 eV, which makes the least direct gap 1.65 eV, as in HSE06. That is also its band gap.", "The transition across r²SCAN's least direct gap, at X, is allowed: its Kane energy 2|p|²/m is 4.38 eV, as a mean over polarisations. That is summed over the 2 transitions within about 0.03 eV of the lowest.", "Up to 9 eV, the mean ε₂, smoothed, has peaks of 45 at 3.3 eV, 11 at 4.9 eV and 18 at 6.6 eV.", "Light of 589 nm lies above the direct gap, so the index there is the real part of a complex one, which we haven't tested and which can change fast with the wavelength. The index rises by 0.4952 from 656 to 486 nm, for an Abbe number of 8.7, which doesn't count, since the crystal absorbs at or near those wavelengths.", "Sunlight (AM1.5G) offers 24.1 mA/cm² above the band gap of 1.65 eV, of which a film 500 nm thick on a mirror, with no reflection at its front, absorbs 23.7. With only the radiative loss of a perfect absorber with that gap, a film's efficiency would be 29.5%.", "Spin–orbit coupling, which is left out, narrows the band gap by 0.17 eV, but hardly changes the least direct one."]}, "run_times": {"this_property": ["HSE06 single point with band energies (3 atoms, 7×7×7 k-mesh, bands at 3 k-points): 14 s on 16 vCPUs (AMD EPYC).", "r²SCAN single point with independent-particle optics, 2 runs (3 atoms, 7×7×7 k-mesh): 6 s (1 k-point for the optics, 15 empty bands) and 12 s (22 empty bands) on 4 vCPUs (AMD EPYC).", "Together these used 4.9 vCPU-minutes."]}}